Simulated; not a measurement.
{"fragment": "BHF2", "formula": "BHF2", "face": "W(110)", "about": "Part of a network of reactions for the thermal atomic layer deposition of W on itself. The slab was cut from the crystal at rev-vdW-DF2's lattice (a = 3.172 Å), and is 6.7 Å thick, with its lowest 50% of atoms held. In rev-vdW-DF2's tests of this slab with Cl, CO and an adatom, a finer k-mesh than the energies' moved an energy of adsorption by up to 0.04 eV (2.1%), a wider cell (where the site was the same) by 0.010 eV (0.5%), and more held layers by 0.02 eV (0.8%), where the percentages are of those energies' mean size.", "method": "Plane-wave PAW DFT. rev-vdW-DF2 made the structures and vibrations, from starts that learned potentials proposed, and r²SCAN+rVV10, optB88-vdW and RPBE are single points on those structures. optB88-vdW is close kin to rev-vdW-DF2, so their agreement shows little, and RPBE has no dispersion, so it binds large fragments too weakly. A star marks what is adsorbed. Each fragment is alone in its cell on a clean face, where a film that grows is crowded and rough. Energies are electronic, with no zero-point energy unless they say so. The slab is W64, with its lowest 32 atoms held, in a cell of 1.14 nm² by 22.5 Å, with a dipole correction. Its k-mesh is 3×3 for structures and 3×3 for energies, which are extrapolated from a Gaussian smearing of 0.2 eV. Each energy had a search for lower electronic states. rev-vdW-DF2's also tested for a magnet, and the other methods have spin only where it found one. Free molecules and solids were relaxed in rev-vdW-DF2 too, in cells and meshes of their own, and each method has one cutoff for them and the slab. Atoms count as bonded within 1.22 times the sum of their covalent radii plus 0.1 Å, and hollows of different stacking aren't told apart. Wavenumbers are with the slab held still, so by the reduced mass the stretch of a bond to one of its atoms is too low, by up to about half where that atom is much the lighter.", "search": "The learned potential PET-MAD relaxed 112 starts, which were made by docking it at random sites. It then tried 64 changes to the lowest. Another learned potential relaxed 144 more starts. DFT relaxed 2 of the proposed structures.", "known_errors": ["Against 9 binding energies of H, O and small molecules on Ru, Rh and Ir, derived from measurements, the mean absolute error was 0.33 eV (29% of the mean size) in rev-vdW-DF2, 0.49 (43%) in r²SCAN+rVV10, 0.33 (29%) in optB88-vdW and 0.29 (25%) in RPBE. In rev-vdW-DF2, all of them were too strong. RPBE's error is mostly that of NH₃ and two alkanes, which it binds too weakly or not at all. In rev-vdW-DF2, 7 differences between them of over 0.2 eV (0.61 on average) were 25% off, and 100% had the right sign. So rev-vdW-DF2 missed our pass mark (0.2 eV and 25%, with differences under 50% off and 85% right in sign). Trends between faces are barely tested. No measured case had a halogen, a precursor or a large ligand, or was on Mo or a compound.", "A random 75 early fragments were searched again, about three times as hard and from another seed. In rev-vdW-DF2 that found a state over 0.1 eV lower (3% of a mean formation energy) in 6 of them, by at most 0.8 eV. The larger ones among them had had about 50 to 65 starts on PET-MAD, where later ones have 112."], "adsorption_energy_eV": {"reaction": "BHF2(g) → BHF2*", "rev-vdW-DF2": -1.22, "r²SCAN+rVV10": -1.56, "optB88-vdW": -1.15, "RPBE": -0.6, "range": "0.96 eV, 85% of their mean size (0.41 eV without RPBE)", "signs": "agree"}, "formation_energy_eV": {"reaction": "2 HF(g) + BH3(g) → BHF2* + 2 H2(g)", "rev-vdW-DF2": -4.18, "r²SCAN+rVV10": -4.57, "optB88-vdW": -4.15, "RPBE": -3.32, "range": "1.25 eV, 31% of their mean size (0.42 eV without RPBE)", "signs": "agree"}, "desorption": {"about": "Whole, by detailed balance with an ideal gas, assuming that every collision sticks with no barrier, on 15 sites a nm². It may react sooner. The adsorbate's atoms vibrate harmonically on a rigid slab, with imaginary modes and those under 50 cm⁻¹ raised to that, which understates the entropy of what is loosely bound.", "°C": [200, 300, 400], "rev-vdW-DF2_zero_point_change_on_adsorbing_eV": -0.01, "free_energy_of_adsorption_at_10_Pa_eV": {"rev-vdW-DF2": [0.01, 0.26, 0.51], "r²SCAN+rVV10": [-0.33, -0.08, 0.18], "optB88-vdW": [0.08, 0.34, 0.59], "RPBE": [0.63, 0.89, 1.14]}, "log10_rate_constant_per_s": {"rev-vdW-DF2": [4.1, 6.3, 7.8], "r²SCAN+rVV10": [0.5, 3.3, 5.3], "optB88-vdW": [4.9, 7.0, 8.4], "RPBE": [10.8, 11.8, 12.5], "range": [10.3, 8.5, 7.2], "range_without_RPBE": [4.4, 3.7, 3.1]}}, "in_rev-vdW-DF2": {"bonded": "F to 1 W (×2); B to 3 W; H to 1 W", "bonds_to_the_slab_Å": {"F1–W(s)": [2.42], "B2–W(s)": [2.29, 2.55, 2.55], "H3–W(s)": [1.91], "F4–W(s)": [2.43]}, "own_bonds_Å": {"F1–B2": 1.41, "B2–H3": 1.33, "B2–F4": 1.41}, "bader_charge_e": -0.75, "bader_charges_e": {"F1": -0.83, "B2": 1.38, "H3": -0.47, "F4": -0.83}, "work_function_eV": {"clean": 5.02, "with_it": 5.04}, "d_band_centre_of_the_bonded_atoms_when_clean_eV": 0.0, "largest_move_of_a_slab_atom_Å": 0.05, "wavenumbers_cm-1": "92 116 126 217 232 417 484 799 900 991 1381 1646", "poses_and_their_eV_above_it_on_the_structures_mesh": [["F to 1 W (×2); B to 3 W; H to 1 W", 0.0], ["F to 1 W; B to 3 W; H to 1 W", 0.04]], "structure_Å": "F1 0.00 0.00 2.40; B2 0.22 1.27 1.82; H3 -0.87 2.04 1.94; F4 1.34 1.90 2.40; W(s) 0.00 -0.54 0.04; W(s) -0.95 2.10 0.04; W(s) 1.85 2.08 0.04"}, "run_times": ["a search for a fragment's poses with the learned potential PET-MAD (68 atoms): 316 s on 16 vCPUs (AMD EPYC).", "relaxations with a learned potential, and not DFT (68 atoms): 22 s on one shared H100.", "rev-vdW-DF2 relaxation of a slab, 3 runs (64 to 68 atoms): 78 to 300 s each on 16 vCPUs (AMD EPYC, Intel Xeon).", "rev-vdW-DF2 single point on a slab, with a search for lower electronic states, 4 runs (64 to 68 atoms): 35 to 578 s each on 16 vCPUs (AMD EPYC, Intel Xeon).", "r²SCAN+rVV10 single point on a slab, with a search for lower electronic states, 2 runs (64 to 68 atoms): 146 to 196 s each on 16 vCPUs (AMD EPYC, Intel Xeon).", "optB88-vdW single point on a slab, with a search for lower electronic states, 2 runs (64 to 68 atoms): 54 to 75 s each on 16 vCPUs (AMD EPYC).", "RPBE single point on a slab, with a search for lower electronic states, 2 runs (64 to 68 atoms): 36 to 42 s each on 16 vCPUs (AMD EPYC).", "rev-vdW-DF2 force constants of an adsorbate by finite differences in the DFT code (68 atoms): 857 s on 16 vCPUs (AMD EPYC)."]}